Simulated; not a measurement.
{"formula": "RbSb", "space_group": "P2_1/c", "property": "orbital make-up of the electronic states", "method": {"name": "r²SCAN+rVV10, with Löwdin's projections of the states", "program": "our DFT code", "known_error": "In our tests on 61 crystals, our DFT code and VASP agreed within 0.05 eV on a centre and 1 point on a share nine times in ten, but another choice of orbitals often changes a share by 10 to 60% of itself, and typically moves a centre by 0.1 eV, or by 0.3 for an early metal's d and 0.7 for a metal's p."}, "notes": ["Our DFT code projects the states on free atoms' orbitals, made orthogonal by Löwdin's method, and our own script averages over energy, so counts and shares are approximate.", "A shell's centre is the mean energy of the middle 80% of its filled states, over all its element's atoms, and its marks are the means around their 10% and 90% points. Its count includes its share of the bonds, so a formally empty shell has one too.", "Energies are from the valence-band top, and states are counted down to −17 eV. A shell may have gaps between its marks, so its centre is a mean and needn't be a level. Weight in a distant band can pull a mark far out, and the centre too.", "The shares of the highest filled and the lowest empty state are means over any states that are degenerate with them. Those within 0.3 eV can differ, since a flatter band nearby can outweigh that state.", "The rest of the states lies in shells that aren't named, such as most elements' outer s, or in no orbital, as between the atoms. Most metals' empty p shells aren't projected on, so their neighbours' counts and shares take in part of that weight.", "These states are calculated without spin–orbit coupling, which would split Rb 4p and Sb 5p.", "The remaining notes are on the crystal's structure and ground state.", "Without spin–orbit coupling, a narrow gap in r²SCAN+rVV10 of a compound of Sb, Te, Hg or Tl can be too wide as well as too narrow."], "structure": {"cell": {"a": 7.355, "b": 7.141, "c": 13.813, "beta": 114.13}, "sites": [["Rb", "4e", 0.2153, 0.0953, 0.3337], ["Rb", "4e", 0.2416, 0.6713, 0.5298], ["Sb", "4e", 0.3279, 0.172, 0.6282], ["Sb", "4e", 0.3279, 0.5948, 0.2843]], "relaxed_in": "r²SCAN+rVV10", "starting_structure": "a measured one from the Crystallography Open Database"}, "values": {"filled_shells": {"Rb 4p": {"electrons_per_atom": 6.0, "centre_eV": -12.09, "lower_mark_eV": -12.3, "upper_mark_eV": -11.9}, "Sb 5s": {"electrons_per_atom": 1.7, "centre_eV": -8.62, "lower_mark_eV": -10.4, "upper_mark_eV": -5.6}, "Sb 5p": {"electrons_per_atom": 3.9, "centre_eV": -1.77, "lower_mark_eV": -5.0, "upper_mark_eV": -0.4}}, "shares_within_0.3_eV_of_the_valence_band_top_percent": {"Sb 5p": 90, "Sb 5s": 1, "the rest": 9}, "shares_within_0.3_eV_of_the_conduction_band_bottom_percent": {"Sb 5p": 58, "Sb 5s": 13, "the rest": 29}, "shares_of_the_highest_filled_state_percent": {"Sb 5p": 92, "Sb 5s": 1, "the rest": 8}, "shares_of_the_lowest_empty_state_percent": {"Sb 5p": 54, "Sb 5s": 13, "the rest": 33}}, "ground_state": {"method": "r²SCAN+rVV10", "program": "our DFT code", "energy_above_hull_meV_per_atom": 0, "magnetic_order": "none"}, "notes_on_the_results": {"notes": ["The highest energy at which Rb 4p holds most of the states is −11.92 eV, and the next band begins 1.35 eV above that."]}, "run_times": {"this_property": ["Our DFT code, r²SCAN+rVV10 single point with density of states (16 atoms, 48 k-points, 320-point k-mesh for the density of states): 69 s on 16 vCPUs (AMD EPYC)."]}}